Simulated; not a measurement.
{"formula": "Pd3Pt2", "space_group": "I4/mmm", "property": "magnetic ground state among collinear orders", "method": {"name": "r²SCAN", "program": "dft", "known_error": "On metals with no moment on V to Ni or in an f shell in our tests, it told rightly whether a magnet has a net moment or is an antiferromagnet in 4 of 7, gave moments to 7 of 18 that have no magnetic order, and made weak magnets' moments several times too large. Its competing phases and elements may have used any of our builds. Put on one zero, their energies agreed within 0.13 meV per atom in nine of ten, but about one magnetic run in fifty ended in another state."}, "notes": ["The moments are spins alone, and a site's is that within a sphere whose radius is about 0.4 of its atom's shortest bond.", "A label such as Pd1 counts that element's sites, in the structure's order.", "The values with spin–orbit coupling rest on a further run, with no atom moved and the spins started along c. All the others leave it out.", "The magnetic orders were compared without spin–orbit coupling, which is strong on Pt, and can change which is lowest."], "caution": "Some of these results are doubtful; see the notes after them.", "values": {"magnetic_order": "ferromagnetic", "kind_of_order_is_decided_in_this_method": true, "net_moment_μB_per_formula_unit": 1.95, "magnetisation_T": 0.3, "site_moments_μB": {"Pd1": 0.4, "Pd2": 0.4, "Pt": 0.41}, "spin_polarisation_at_fermi_level_percent": -48, "with_spin_orbit": {"sizes_of_spin_moments_μB": {"Pd": 0.26, "Pt": 0.25}, "net_spin_moment_μB_per_formula_unit": 1.23}, "without_it_on_the_same_k_points": {"sizes_of_spin_moments_μB": {"Pd": 0.43, "Pt": 0.44}, "net_spin_moment_μB_per_formula_unit": 2.09}, "list_of_orders": [{"order": "parallel spins", "energy_meV_per_magnetic_atom": 0}, {"order": "no moments", "energy_meV_per_magnetic_atom": 1.0}]}, "structure": {"cell": {"a": 2.766, "c": 19.708}, "sites": [["Pd", "2a", 0, 0, 0], ["Pd", "4e", 0, 0, 0.2001], ["Pt", "4e", 0, 0, 0.4]], "relaxed_in": "r²SCAN", "starting_structure": "a calculated one from the Alexandria database"}, "ground_state": {"method": "r²SCAN", "program": "dft", "energy_above_hull_meV_per_atom": 12}, "notes_on_the_results": {"notes": ["By their coarse meshes of k-points, the list's energies can be several meV off.", "The polarisation is averaged over about 0.1 eV, and is negative since it favours the minority spin.", "DFT often gives a metal weak moments that the real one lacks, so this one's may not be real.", "This is the lowest state found from 24 collinear starts. The list's distances and energies, per Pd or Pt atom, are from rougher runs with fewer k-points, on the structure relaxed from parallel spins. With the two compared states relaxed and with the full k-points, the best other state lies 4.6 meV per Pd or Pt atom higher."]}}